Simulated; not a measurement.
{"formula": "VNiPt14", "space_group": "P4/mmm", "property": "magnetic ground state among collinear orders", "method": {"name": "r²SCAN", "program": "dft", "known_error": "On metals of V to Ni other than oxides and halides in our tests, it told rightly whether a magnet has a net moment or is an antiferromagnet in 82 of 96, made strong magnets' net moments 14% too large on average, and gave moments to 13 of 22 that have no magnetic order. Its competing phases and elements may have used any of our builds. Put on one zero, their energies agreed within 0.13 meV per atom in nine of ten, but about one magnetic run in fifty ended in another state."}, "notes": ["The moments are spins alone, and a site's is that within a sphere whose radius is about 0.4 of its atom's shortest bond.", "A label such as Pt5 counts that element's sites, in the structure's order.", "The values with spin–orbit coupling rest on a further run, with no atom moved and the spins started along c. All the others leave it out.", "Plain r²SCAN's moments in the antiferromagnetic metals that we tested were about right where the measured ones are large, but 1 to 2 μB too high where those are about 2 μB or less. Plain r²SCAN also gives moments, small or large, to many metals that have no magnetic order."], "caution": "Some of these results are doubtful; see the notes after them.", "structure": {"cell": {"a": 5.509, "c": 7.85}, "sites": [["V", "1a", 0, 0, 0], ["Ni", "1c", 0.5, 0.5, 0], ["Pt", "1b", 0, 0, 0.5], ["Pt", "1d", 0.5, 0.5, 0.5], ["Pt", "2e", 0, 0.5, 0.5], ["Pt", "2f", 0, 0.5, 0], ["Pt", "8r", 0.2494, 0.2494, 0.2401]], "relaxed_in": "r²SCAN", "starting_structure": "a calculated one from the Alexandria database"}, "values": {"magnetic_order": "antiferromagnetic", "kind_of_order_is_decided_in_this_method": true, "net_moment_μB_per_formula_unit": 0.0, "site_moments_μB": {"V": [1.12, -1.12], "Ni": [1.12, -1.12], "Pt5": [0.04, -0.04]}, "with_spin_orbit": {"sizes_of_spin_moments_μB": {"V": 1.04, "Ni": 1.07}}, "without_it_on_the_same_k_points": {"sizes_of_spin_moments_μB": {"V": 1.04, "Ni": 1.13}}, "list_of_orders": [{"order": "the ground state's order (spins opposed in none of the Ni–V pairs at 3.90 Å, none of the V–V pairs at 5.52 Å and all at 7.84 Å)", "energy_meV_per_magnetic_atom": -13.1}, {"order": "spins opposed in all of the Ni–V pairs at 3.90 Å, none of the V–V pairs at 5.52 Å and all at 7.84 Å", "energy_meV_per_magnetic_atom": -6.1}, {"order": "Ni opposed to V (spins opposed in all of the Ni–V pairs at 3.90 Å, none of the V–V pairs at 5.52 Å and none at 7.84 Å)", "energy_meV_per_magnetic_atom": 0}]}, "ground_state": {"method": "r²SCAN", "program": "dft", "energy_above_hull_meV_per_atom": 19}, "notes_on_the_results": {"notes": ["By their coarse meshes of k-points, the list's energies can be several meV off.", "Spins are parallel out to 7.79 Å, and opposed in all of the Ni–Ni pairs at 7.85 Å and in all of the V–V pairs at 7.85 Å. The spins form alternating (001) layers, 7.9 Å apart.", "This is the lowest state found from ten collinear starts. The list's distances and energies, per V or Ni atom, are from rougher runs with fewer k-points, on the structure relaxed from parallel spins. With the two compared states relaxed and with the full k-points, this state lies 15.4 meV per V or Ni atom below the state that parallel spins led to. Some spins of a parallel start turned over by themselves, so there is no relaxed parallel state to compare with. The list leaves out further states, from +3.0 up."]}}